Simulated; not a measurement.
{"formula": "Y3InO", "space_group": "Ama2", "property": "orbital make-up of the electronic states", "method": {"name": "r²SCAN+rVV10, with Löwdin's projections of the states", "program": "our DFT code", "known_error": "In our tests on 61 crystals, our DFT code and VASP agreed within 0.05 eV on a centre and 1 point on a share nine times in ten, but another choice of orbitals often changes a share by 10 to 60% of itself, and typically moves a centre by 0.1 eV, or by 0.3 for an early metal's d and 0.7 for a metal's p."}, "notes": ["Our DFT code projects the states on free atoms' orbitals, made orthogonal by Löwdin's method, and our own script averages over energy, so counts and shares are approximate.", "A shell's centre is the mean energy of the middle 80% of its filled states, over all its element's atoms, and its marks are the means around their 10% and 90% points. Its count includes its share of the bonds, so a formally empty shell has one too.", "What a shell has below the lowest energy that is counted, as in the 2s bands of N, O and F, is left out, so its count can be short.", "Energies are from the Fermi level, and states are counted down to −12 eV, or −17 for In 5s. A shell may have gaps between its marks, so its centre is a mean and needn't be a level. Weight in a distant band can pull a mark far out, and the centre too.", "Densities of states are of both spins, and are converged to about 5%, except beside narrow peaks and in dips. Those at the Fermi level are averaged over about 0.1 eV, so beside a steep edge they take in its tail.", "The rest of the states lies in shells that aren't named, such as most elements' outer s, or in no orbital, as between the atoms. Most metals' empty p shells aren't projected on, so their neighbours' counts and shares take in part of that weight.", "The d shell of Y is wide enough to take in part of the neighbours' states, so its weight in the filled states and at the Fermi level can be too high.", "These states are calculated without spin–orbit coupling, which would split In 5p."], "values": {"filled_shells": {"Y 4d": {"electrons_per_atom": 1.7, "centre_eV": -2.04, "lower_mark_eV": -6.0, "upper_mark_eV": -0.2}, "In 5s": {"electrons_per_atom": 1.2, "centre_eV": -5.51, "lower_mark_eV": -6.4, "upper_mark_eV": -4.1}, "In 5p": {"electrons_per_atom": 2.7, "centre_eV": -1.53, "lower_mark_eV": -2.7, "upper_mark_eV": -0.6}, "O 2p": {"electrons_per_atom": 4.8, "centre_eV": -5.76, "lower_mark_eV": -6.5, "upper_mark_eV": -4.7}}, "states_at_the_fermi_level_per_eV_per_atom": 0.38, "mean_states_per_eV_per_atom_in_ranges_from_the_fermi_level": {"−1.5 to 0 eV": 0.69, "−0.3 to 0 eV": 0.6, "0 to 0.3 eV": 0.46, "0 to 1.5 eV": 0.73}, "shares_at_the_fermi_level_percent": {"Y 4d": 77, "In 5p": 12, "O 2p": 1, "In 5s": 1, "the rest": 9}, "states_at_the_fermi_level_per_eV_per_atom_of_its_element": {"Y 4d": 0.48, "In 5s": 0.011, "In 5p": 0.23, "O 2p": 0.021}}, "structure": {"cell": {"a": 5.349, "b": 11.062, "c": 8.576}, "sites": [["Y", "4b", 0.25, 0.1056, 0], ["Y", "4b", 0.25, 0.1094, 0.4083], ["Y", "4b", 0.25, 0.3924, 0.1969], ["In", "4b", 0.25, 0.3185, 0.6857], ["O", "4a", 0, 0, 0.5474]], "relaxed_in": "r²SCAN+rVV10", "starting_structure": "a calculated one from the Alexandria database"}, "ground_state": {"method": "r²SCAN+rVV10", "program": "our DFT code", "energy_above_hull_meV_per_atom": 39, "magnetic_order": "none"}, "notes_on_the_results": {"notes": ["Within 1.5 eV of the Fermi level the density of states, per eV and atom and averaged over about 0.1 eV, is highest (1.10) at +1.20 eV. Within 1.5 eV of the Fermi level it is lowest (0.35) at +0.05 eV.", "The remaining notes are on the crystal's structure and ground state.", "The crystal lies 39 meV per atom above another structure of this formula, one built by analogy with a form of Pr₃InO, in space group Pm-3m."]}, "run_times": {"this_property": ["Our DFT code, r²SCAN+rVV10 single point with density of states (10 atoms, 252 k-points, 1,200-point k-mesh for the density of states): 51 s on 16 vCPUs (AMD EPYC)."]}}